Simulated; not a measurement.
{"formula": "C20H20Cl2CoN4O10", "space_group": "P-1", "property": "relaxed structure and formation energy", "method": {"name": "r²SCAN+rVV10", "program": "dft", "known_error": "On molecular and organic crystals with hydrogen in our tests, none with a Hubbard U, it put 14 formation energies 0.1 eV per atom below their measured enthalpies, and made volumes 5% too small, on average. Its competing phases and elements may have used any of our builds. Put on one zero, their energies agreed within 0.13 meV per atom in nine of ten, but about one magnetic run in fifty ended in another state."}, "notes": ["The hull is built from a list of measured and predicted phases of these elements, in the same method. Most of those were relaxed by a learned potential and then loosely by DFT, which in a few left the potential's cell as it was.", "In our tests the cohesive energies of 22 transition metals missed by 0.4 eV per atom on average, and a compound carries its elements' errors in proportion.", "The formation energy leaves out zero-point energy, which matters with so much hydrogen.", "An organic compound can lie far above the hull and still keep, since its bonds change only over high barriers.", "The groups are judged by their atoms' distances, and leave out bonds to metals.", "A label such as N1 counts that element's sites, in the structure's order.", "Our list of phases has no other structure of this formula, so none was compared.", "Without a U, the gap in r²SCAN+rVV10 of a compound with moments on an open d shell can be several times too narrow.", "r²SCAN+rVV10 can choose the wrong magnetic order, or give one to a crystal that really has none."], "caution": "Some of these results are doubtful; see the notes after them.", "structure": {"cell": {"a": 7.339, "b": 8.563, "c": 9.946, "alpha": 106.79, "beta": 94.82, "gamma": 107.31}, "sites": [["N", "2i", 0.0973, 0.7166, 0.2459], ["N", "2i", 0.1778, 0.191, 0.187], ["H", "2i", 0.0918, 0.0348, 0.3091], ["H", "2i", 0.129, 0.7957, 0.1142], ["H", "2i", 0.1251, 0.4904, 0.8969], ["H", "2i", 0.2014, 0.6512, 0.7298], ["H", "2i", 0.2543, 0.7718, 0.5875], ["H", "2i", 0.2597, 0.8472, 0.0021], ["H", "2i", 0.281, 0.3683, 0.0844], ["H", "2i", 0.3139, 0.9098, 0.4046], ["H", "2i", 0.3114, 0.2391, 0.5306], ["H", "2i", 0.4928, 0.4104, 0.7057], ["Co", "1a", 0, 0, 0], ["C", "2i", 0.0196, 0.5451, 0.4469], ["C", "2i", 0.0436, 0.4367, 0.7882], ["C", "2i", 0.0867, 0.5264, 0.6928], ["C", "2i", 0.1656, 0.7064, 0.4819], ["C", "2i", 0.1887, 0.1587, 0.3108], ["C", "2i", 0.1994, 0.7859, 0.3793], ["C", "2i", 0.2927, 0.3447, 0.1854], ["C", "2i", 0.3128, 0.2752, 0.435], ["C", "2i", 0.4213, 0.4683, 0.3047], ["C", "2i", 0.4339, 0.4355, 0.4345], ["O", "2i", 0.1319, 0.8326, 0.0257], ["O", "2i", 0.1872, 0.1117, 0.8697], ["O", "2i", 0.3701, 0.1073, 0.6863], ["O", "2i", 0.4026, 0.9493, 0.8415], ["O", "2i", 0.4728, 0.7433, 0.0722], ["Cl", "2i", 0.3746, 0.1062, 0.8313]], "relaxed_in": "r²SCAN+rVV10", "before_relaxation": {"source": "a measured one from the Crystallography Open Database", "space_group": "P-1", "cell": {"a": 7.43, "b": 8.797, "c": 10.051, "alpha": 105.97, "beta": 95.07, "gamma": 109.26}, "sites": [["N", "2i", 0.0887, 0.708, 0.2412], ["N", "2i", 0.18, 0.192, 0.1867], ["H", "2i", 0.1072, 0.0525, 0.3117], ["H", "2i", 0.121, 0.801, 0.0947], ["H", "2i", 0.1273, 0.4984, 0.8816], ["H", "2i", 0.1905, 0.6412, 0.719], ["H", "2i", 0.2408, 0.761, 0.569], ["H", "2i", 0.247, 0.86, 0.015], ["H", "2i", 0.2898, 0.3727, 0.1016], ["H", "2i", 0.2942, 0.888, 0.3961], ["H", "2i", 0.3128, 0.2475, 0.5182], ["H", "2i", 0.4978, 0.4234, 0.698], ["Co", "1a", 0, 0, 0], ["C", "2i", 0.0182, 0.5436, 0.4459], ["C", "2i", 0.0509, 0.4455, 0.7887], ["C", "2i", 0.0904, 0.5317, 0.6919], ["C", "2i", 0.1631, 0.7039, 0.4768], ["C", "2i", 0.1892, 0.1603, 0.3098], ["C", "2i", 0.1934, 0.7793, 0.3728], ["C", "2i", 0.2957, 0.3467, 0.1872], ["C", "2i", 0.3117, 0.2763, 0.4338], ["C", "2i", 0.4226, 0.4694, 0.3068], ["C", "2i", 0.4335, 0.4356, 0.4343], ["O", "2i", 0.136, 0.8416, 0.0284], ["O", "2i", 0.1902, 0.1183, 0.8746], ["O", "2i", 0.3525, 0.1079, 0.6848], ["O", "2i", 0.4028, 0.967, 0.8439], ["O", "2i", 0.4724, 0.733, 0.0839], ["Cl", "2i", 0.371, 0.1152, 0.8296]]}}, "values": {"formation_energy_eV_per_atom": -0.162, "energy_above_hull_meV_per_atom": 506, "cohesive_energy_eV_per_atom": 4.66, "band_gap_eV": 1.38, "gap_is_direct": false, "least_direct_gap_eV": 1.43, "density_g_per_cm3": 1.79, "volume_Å3_per_atom": 9.85, "magnetic_order": "ferromagnetic", "kind_of_order_is_decided_in_this_method": false, "net_moment_μB_per_formula_unit": 3.0, "covalent_groups_of_non_metals_per_formula_unit": {"C10H8N2": 2, "H2O": 2, "ClO4": 2}, "dimensions_of_bonding": 1, "is_polar": false, "nearest_neighbours_Å": {"H–O": 0.97, "H–C": 1.08, "N–C": 1.34, "C–C": 1.38, "O–Cl": 1.44, "Co–O": 2.01}, "neighbours": {"N1": "2 C at 1.34 Å (118° apart)", "N2": "2 C at 1.34 Å (118° apart) and 1 Co at 2.10 Å", "H1, H3, H4, H5, H7, H8, H9 and H10": "1 C at 1.08 to 1.09 Å", "H2": "1 O at 1.02 Å, facing 1 N at 1.64 Å (O–H···N 173°)", "H6": "1 O at 0.97 Å, facing 1 O at 2.17 Å (O–H···O 127°)", "Co": "4 O (2 at 2.01 and 2 at 2.17 Å) and 2 N at 2.10 Å [CoO₄N₂ octahedron, angles 82 to 98°]", "C1 and C10": "3 C at 1.40 to 1.48 Å", "C2, C5, C6 and C7": "1 H at 1.08 to 1.09 Å, 1 N at 1.34 Å and 1 C at 1.38 to 1.39 Å (N–C–C 123°)", "C3, C4, C8 and C9": "1 H at 1.08 Å and 2 C at 1.38 to 1.40 Å (C–C–C 119 to 120°)", "O1": "2 H at 0.97 and 1.02 Å (108° apart) and 1 Co at 2.01 Å", "O2": "1 Cl at 1.47 Å and 1 Co at 2.17 Å (Cl–O–Co 135°)", "O3, O4 and O5": "1 Cl at 1.44 to 1.45 Å", "Cl": "4 O (2 at 1.44, 1 at 1.45 and 1 at 1.47 Å)"}, "lowest_mixture_of_other_formulas": [{"formula": "NH4HCO3", "space_group": "Pccn", "share_of_atoms": 0.351, "formation_energy_eV_per_atom": -0.965, "structure_is_from": "the Materials Project"}, {"formula": "C", "share_of_atoms": 0.298}, {"formula": "NH4Cl", "space_group": "P-43m", "share_of_atoms": 0.21, "formation_energy_eV_per_atom": -0.706, "structure_is_from": "the Materials Project"}, {"formula": "CoCO3", "space_group": "R-3c", "share_of_atoms": 0.088, "formation_energy_eV_per_atom": -1.426, "structure_is_from": "the Materials Project"}, {"formula": "H2O", "space_group": "R-3", "share_of_atoms": 0.053, "formation_energy_eV_per_atom": -1.067, "structure_is_from": "the Materials Project"}], "energy_above_that_mixture_meV_per_atom": 506}, "measured": ["Measured at 100 K: a = 7.430 Å, b = 8.797 Å, c = 10.051 Å, α = 105.97°, β = 95.07° and γ = 109.26° (Iman et al., CrystEngComm, 2019; COD 7233276). The relaxed volume is 4.0% smaller. In the measured cell, the relaxed fractional coordinates put every atom but H within 0.17 Å of its measured place, and every H within 0.23 Å. A measured place of H is often rough, above all where it was found with X-rays, which hardly see H and put it too near the atom that it is bonded to."], "notes_on_the_results": {"notes": ["DFT reaches this structure both by itself and after a learned potential has taken the relaxation's first steps. No distortion of lower symmetry was looked for, except any that an order of spins or orbitals brings, so the crystal may be unstable against one.", "Another state ties with parallel spins, which are shown by convention.", "Through its 2 N and 4 O, Co shares corners with 2 Cl. Through its 4 O, Cl shares a corner with 1 Co. That count leaves out C.", "The strongest bonds, judged by their lengths, form chains and separate C₁₀H₈N₂ groups, and the shortest contact between those is N–H at 1.64 Å. Between atoms other than H it is N–O at 2.65 Å.", "The formation energy is relative to N₂ molecules, H₂ molecules, ferromagnetic fcc Co (lower in r²SCAN+rVV10 than its usual form), graphite, O₂ molecules and Cl₂ molecules.", "The magnetic order is undecided, since the lowest states are too close to rank with confidence. The spins lie 7.3 Å or more apart and hardly couple, so they would be paramagnetic at all but the lowest temperatures.", "With one of its ions in another spin state, the crystal lies about as low, and the real one may be in that state.", "The band gap is indirect, from the zone-boundary point k = (0.5, 0, −0.5) to the zone-boundary point k = (0.5, 0, 0). Both edges of the gap belong to the minority spin. The least direct gap within one spin lies at the zone-boundary point k = (0.5, 0, 0). Here k is in the reciprocal axes of the conventional cell."]}, "run_times": {"relaxation_and_ground_state": ["The learned potential PET-OMat, first guess at the structure, which DFT may not use (57 atoms): 34 s on 4 vCPUs (AMD EPYC).", "r²SCAN+rVV10 single point, 17 runs: from 10 s (57 atoms, 18 k-points, light settings) to 50 s (57 atoms, 18 k-points, spin-polarised) on 16 vCPUs (AMD EPYC), summing to 7.6 min.", "r²SCAN+rVV10 relaxation, 6 runs (spin-polarised): from 25 s (57 atoms, 18 k-points, 2 steps) to 2.3 min (114 atoms, 48 k-points, 2 steps) on 16 vCPUs (AMD EPYC), summing to 8.3 min.", "r²SCAN+rVV10 single point with band energies, 2 runs (57 atoms, 96 k-points, spin-polarised): 1.8 min (bands at 69 k-points) and 1.9 min (bands at 108 k-points) on 16 vCPUs (AMD EPYC).", "r²SCAN+rVV10 single point, 2 runs (57 atoms, 96 k-points, spin-polarised): 67 s each on 16 vCPUs (AMD EPYC).", "r²SCAN+rVV10 relaxation, 2 runs (57 atoms, spin-polarised): 59 s (96 k-points, 2 steps) and 1.7 min (18 k-points, 14 steps) on 16 vCPUs (AMD EPYC).", "Together these used 6.6 vCPU-hours."]}}